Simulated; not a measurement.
{"formula": "CrCl3·6H2O", "space_group": "R-3c", "property": "relaxed structure and formation energy", "method": {"name": "r²SCAN+U+rVV10 (U = 1 eV on Cr)", "program": "dft", "known_error": "On molecular and organic crystals with hydrogen in our tests, none with a Hubbard U, it put 14 formation energies 0.1 eV per atom below their measured enthalpies, and made volumes 5% too small, on average. Its competing phases and elements may have used any of our builds. Put on one zero, their energies agreed within 0.13 meV per atom in nine of ten, but about one magnetic run in fifty ended in another state."}, "notes": ["A learned potential took the relaxation's first steps, and DFT finished it. No distortion of lower symmetry was looked for, except any that an order of spins or orbitals brings, so the crystal may be unstable against one.", "The hull is built from a list of measured and predicted phases of these elements, in the same method. Most of those were relaxed by a learned potential and then loosely by DFT, which in a few left the potential's cell as it was.", "The energies of the metals with a U, and of O₂, F₂ and Cl₂, each have a shift that is fitted to measured formation enthalpies.", "The formation energy leaves out zero-point energy, which matters with so much hydrogen.", "A label such as H1 counts that element's sites, in the structure's order.", "The formation energy is relative to Cr's fitted energy, O₂'s fitted energy, H₂ molecules and Cl₂'s fitted energy.", "Our list of phases has no other structure of this formula, so none was compared.", "In our tests on oxides, the gap in r²SCAN with a U missed measured ones by 0.5 eV on average, and was about as often too wide as too narrow.", "r²SCAN+U+rVV10 can choose the wrong magnetic order, or give one to a crystal that really has none."], "caution": "Some of these results are doubtful; see the notes after them.", "structure": {"cell": {"a": 12.11, "c": 11.076}, "sites": [["Cr", "6b", 0, 0, 0], ["O", "36f", 0.0311, 0.1438, 0.1049], ["H", "36f", -0.0049, 0.2008, 0.0942], ["H", "36f", 0.0775, 0.1887, 0.652], ["Cl", "18e", 0.7263, 0, 0.25]], "relaxed_in": "r²SCAN+U+rVV10 (U = 1 eV on Cr)", "before_relaxation": {"source": "a measured one from the Crystallography Open Database", "space_group": "R-3c", "cell": {"a": 12.027, "c": 11.701}, "sites": [["Cr", "6b", 0, 0, 0], ["O", "36f", 0.0378, 0.1472, 0.096], ["H", "36f", 0.005, 0.204, 0.093], ["H", "36f", 0.078, 0.188, 0.645], ["Cl", "18e", 0.7286, 0, 0.25]]}}, "values": {"formation_energy_eV_per_atom": -1.183, "energy_above_hull_meV_per_atom": 0, "band_gap_eV": 3.85, "gap_is_direct": false, "least_direct_gap_eV": 3.87, "density_g_per_cm3": 1.89, "volume_Å3_per_atom": 10.66, "magnetic_order": "ferromagnetic", "kind_of_order_is_decided_in_this_method": false, "net_moment_μB_per_formula_unit": 3.0, "dimensions_of_bonding": 0, "is_polar": false, "nearest_neighbours_Å": {"O–H": 0.99, "Cr–O": 1.97, "H–Cl": 2.02}, "neighbours": {"Cr": "6 O at 1.97 Å [CrO₆ octahedron]", "O": "2 H at 0.99 Å (109° apart) and 1 Cr at 1.97 Å", "H1": "1 O at 0.99 Å, facing 1 Cl at 2.02 Å (O–H···Cl 173°)", "H2": "1 O at 0.99 Å, facing 1 Cl at 2.02 Å (O–H···Cl 178°)", "Cl": "4 H at 2.02 Å"}, "lowest_mixture_of_other_formulas": [{"formula": "(H3O)Cl·2H2O", "space_group": "Cc", "share_of_atoms": 0.75, "formation_energy_eV_per_atom": -1.04, "structure_is_from": "the Materials Project"}, {"formula": "Cr(OH)3", "space_group": "R-3", "share_of_atoms": 0.159, "formation_energy_eV_per_atom": -1.58, "structure_is_by_analogy": true}, {"formula": "CrCl3", "space_group": "R-3", "share_of_atoms": 0.091, "formation_energy_eV_per_atom": -1.428, "structure_is_from": "the Materials Project"}], "energy_above_that_mixture_meV_per_atom": -21}, "measured": ["Measured at an unlisted temperature: a = 12.027 Å and c = 11.701 Å (Spundflasche et al., Zeitschrift für anorganische und allgemeine Chemie 579, 143, 1989; COD 1540998). The relaxed volume is 4.0% smaller. In the measured cell, the relaxed fractional coordinates put every atom within 0.13 Å of its measured place.", "Measured: density 1.79 g/cm³ ([Cr(H2O)6]Cl3 isomer).", "Measured: formation enthalpy -586.2 kcal/mol for Cr(H2O)6Cl3 (298 K, violet form).", "Measured: formation enthalpy -579 kcal/mol for Cr(H2O)6Cl3, or -1.141 eV/atom (298 K).", "Measured: volume 11.10 Å³/atom (diffraction)."], "notes_on_the_results": {"notes": ["The lowest orders that were compared lie within 1 meV per magnetic atom of each other, so in this method the crystal would order only below about 10 K, if at all, unless other pairs of spins couple more strongly.", "The strongest bonds, judged by their lengths, form separate CrO₆H₁₂ groups and single Cl atoms, and the shortest contact between those is H–Cl at 2.02 Å. Between atoms other than H it is O–Cl at 3.01 Å.", "The relaxed crystal is itself among the listed phases, one from the Materials Project, and the Materials Project or the COD lists a sample in its space group.", "The magnetic order is undecided, since the lowest states are too close to rank with confidence.", "Occupations of the d shells' natural orbitals, out of 1 for each spin, with U = 1 eV on Cr: Cr, majority 0.98 × 2, 0.97, 0.27 × 2 and minority 0.22 × 2, 0.09, 0.07 × 2.", "The band gap is indirect, from a point near k = (0.2, 0.2, 0) to the zone-boundary point k = (0.5, 0.5, 0). Both edges of the gap belong to the majority spin. The least direct gap within one spin lies at the zone-boundary point k = (0.5, 0.5, 0). Here k is in the reciprocal axes of the conventional cell."]}, "run_times": {"relaxation_and_ground_state": ["The learned potential PET-OMat, first guess at the structure, which DFT may not use (44 atoms): 14 s on 4 vCPUs (Intel Xeon).", "r²SCAN+U+rVV10 single point, 7 runs (spin-polarised): from 5 s (44 atoms, 3×3×3 k-mesh, light settings) to 13 s (88 atoms, 2×2×2 k-mesh, light settings) on 16 vCPUs, summing to 61 s.", "r²SCAN+U+rVV10 single point (44 atoms, 3×3×3 k-mesh, light settings): 18 s on 4 vCPUs (Intel Xeon).", "r²SCAN+U+rVV10 relaxation, 3 runs (44 atoms, spin-polarised): from 12 s to 30 s (both of those: 100 k-points, 2 steps) on 16 vCPUs, summing to 62 s.", "r²SCAN+U+rVV10 single point with band energies, 2 runs (44 atoms, 100 k-points, spin-polarised): 10 s (bands at 18 k-points) and 35 s (bands at 25 k-points) on 16 vCPUs.", "Together these used 47 vCPU-minutes."]}}